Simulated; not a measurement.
{"formula": "Ta6RhAu", "space_group": "Pm-3", "property": "electric field gradients and quadrupole couplings", "method": {"name": "r²SCAN", "program": "dft", "known_error": "In our tests on 74 crystals, 83 quadrupole couplings of various elements lay typically 10% from the measured ones, and within 25% four times in five, though small ones can be far off."}, "notes": ["The gradients are for atoms at rest. Vzz is the tensor's principal value of largest size. A coupling is the size of eQVzz/h, for the isotope's tabulated quadrupole moment Q (Stone, IAEA, INDC(NDS)-0833, 2021).", "Spin–orbit coupling is left out, which can move the gradients at and beside Ta and Au. In our tests it moved some heavy elements' by next to nothing, and Bi's in Bi₂Se₃ by over half."], "caution": "Some of these results are doubtful; see the notes after them.", "structure": {"cell": {"a": 5.173}, "sites": [["Ta", "6f", 0.2473, 0, 0.5], ["Rh", "1a", 0, 0, 0], ["Au", "1b", 0.5, 0.5, 0.5]], "relaxed_in": "r²SCAN", "starting_structure": "a calculated one, made by putting other elements into a structure from the Materials Project or the Crystallography Open Database and relaxing it with the learned potential PET-OMat"}, "values": {"sites": {"Ta": {"Vzz_1e21_V_per_m2": 13.9, "asymmetry": 0.87, "Vzz_axis": "along ⟨100⟩ (towards a neighbouring Ta)", "isotope": "181Ta", "quadrupole_coupling_size_MHz": 1066, "highest_NQR_line_MHz": 210}, "Rh": {"Vzz_1e21_V_per_m2": 0.0}, "Au": {"Vzz_1e21_V_per_m2": 0.0}}}, "ground_state": {"method": "r²SCAN", "program": "dft", "energy_above_hull_meV_per_atom": 27, "magnetic_order": "none"}, "notes_on_the_results": {"notes": ["By Löwdin's projections, Ta's d orbitals hold 4.13 electrons, and dxy + dx²−y² − (dxz + dyz)/2 − dz² is −0.33, with z along the axis of Vzz. These counts move charge from anions to cations, so they compare only between sites with like neighbours, and to about 0.03 electron. A positive imbalance makes Vzz more positive, but uneven p orbitals, which aren't counted, often outweigh it.", "Where the asymmetry is near 1, Vzz's sign and axis say little."]}, "run_times": {"this_property": ["r²SCAN single point with electric field gradients (8 atoms, 2,662 k-points): 9 s on 16 vCPUs (AMD EPYC).", "r²SCAN single point with electric field gradients (8 atoms, 1,372 k-points): 19 s on 4 vCPUs (AMD EPYC).", "r²SCAN single point (8 atoms, 686 k-points): 14 s on 4 vCPUs (AMD EPYC).", "Together these used 4.6 vCPU-minutes."]}}